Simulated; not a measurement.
{"formula": "TmTaO4", "space_group": "P2/c", "property": "phonon spectrum", "method": {"name": "harmonic phonons by finite displacements in r²SCAN", "program": "Our DFT code for the forces and phonopy 4.13 for the interpolation, with our own scripts for the force constants and sums", "known_error": "In our tests of r²SCAN on insulators without moments, the highest optical frequency at Γ, without any longitudinal shift, was typically 1.3% from the measured one (91 crystals) and the entropy at 298 K 1.2% (62), with nine in ten within about 6 and 4%, but one soft polar mode was 30% too low."}, "notes": ["The force constants are from frozen waves at 8 distinct wavevectors, on a superlattice that is at least 10 Å across.", "The LO–TO splitting is from Born charges and ε∞ found by perturbation theory in our DFT code with r²SCAN.", "The optical frequencies at Γ are without the shift of the longitudinal modes.", "The sums over the modes are given whether or not the crystal survives to each temperature, and leave out anharmonicity and thermal expansion.", "The sums also lack the part of the 4f electrons that are held in the core.", "An instability between the calculated wavevectors could be missed, as could a weak one to a uniform strain.", "The Debye temperature is that of a Debye spectrum with the same mean frequency, and can lie far from the usual one, which rests on the sound waves.", "The dispersion's lines are in the reciprocal axes of the conventional cell, and run from Γ up to the wave that doubles the primitive cell. A point with * is interpolated, which is least sure for the lowest branches, and can make a real mode imaginary. At ζ = 0 the longitudinal modes have their shift for that direction.", "Wavevectors q are in the reciprocal axes of the conventional cell.", "Our tests of these vibrations against measurement had no crystal with a partly filled 4f shell in the core.", "The values leave out spin–orbit coupling.", "The remaining notes are on the crystal's structure and ground state.", "Tm is calculated as trivalent, with its 4f electrons held in the core, so their moment and levels are left out. Its PAW file is pslibrary's, regenerated with an added f projector that was set by agreement with VASP.", "Tm's empty 4f level may really lie below the conduction band, and narrow the gap.", "The gap in r²SCAN is usually too narrow, unless a real 4f level lies inside it.", "The ground state's values with spin–orbit coupling are our DFT code's without it, plus the changes that VASP finds in r²SCAN, since our DFT code can't add it with our PAW files that hold 4f electrons in the core."], "values": {"has_imaginary_modes": false, "highest_frequency_cm-1": 836, "optical_frequencies_at_gamma_cm-1": [104, 107, 125, 134, 135, 146, 153, 182, 182, 195, 220, 263, 266, 287, 288, 306, 319, 362, 390, 420, 422, 437, 512, 514, 541, 555, 624, 661, 671, 676, 708, 802, 822], "highest_longitudinal_frequency_at_gamma_cm-1": 834, "frequencies_at_zone_boundary_cm-1": {"q = (0, 1/2, 0)": [62, 68, 92, 98, 107, 124, 133, 149, 161, 162, 175, 185, 218, 249, 269, 272, 301, 322, 334, 338, 355, 362, 445, 453, 472, 503, 505, 534, 539, 659, 674, 698, 704, 706, 828, 831], "q = (0, 0, 1/2)": [70, 70, 90, 90, 125, 125, 149, 149, 167, 167, 194, 194, 229, 229, 265, 265, 284, 284, 350, 350, 362, 362, 402, 402, 494, 494, 526, 526, 616, 616, 674, 674, 739, 739, 810, 810], "q = (1/2, 0, 0)": [76, 79, 88, 95, 121, 134, 151, 152, 156, 159, 178, 182, 220, 231, 246, 254, 264, 279, 351, 369, 370, 392, 414, 442, 488, 494, 503, 538, 611, 633, 643, 644, 668, 800, 827, 836], "q = (1/2, 1/2, 0)": [81, 85, 102, 110, 116, 124, 149, 151, 161, 162, 191, 194, 229, 240, 266, 274, 302, 320, 334, 367, 385, 407, 432, 433, 462, 471, 513, 528, 625, 638, 641, 645, 660, 791, 796, 834], "q = (1/2, 0, 1/2)": [84, 84, 101, 101, 121, 121, 133, 133, 184, 184, 192, 192, 244, 244, 265, 265, 305, 305, 348, 348, 382, 382, 408, 408, 485, 485, 526, 526, 605, 605, 642, 642, 741, 741, 819, 819], "q = (1/2, 1/2, 1/2)": [88, 88, 99, 99, 108, 108, 127, 127, 191, 191, 205, 205, 259, 259, 279, 279, 300, 300, 357, 357, 396, 396, 445, 445, 461, 461, 514, 514, 610, 610, 650, 650, 723, 723, 816, 816], "q = (0, 1/2, 1/2)": [99, 99, 103, 103, 130, 130, 146, 146, 164, 164, 186, 186, 246, 246, 286, 286, 318, 318, 334, 334, 379, 379, 438, 438, 466, 466, 508, 508, 582, 582, 667, 667, 734, 734, 826, 826]}, "dispersion_cm-1": {"(ζ, 0, 0)": {"ζ = 0": [0, 0, 0, 104, 107, 125, 134, 140, 146, 162, 182, 182, 220, 238, 264, 266, 287, 288, 319, 362, 368, 390, 422, 425, 437, 512, 514, 555, 575, 624, 671, 676, 708, 802, 818, 822], "ζ = 1/4*": [43, 45, 93, 105, 115, 121, 132, 143, 148, 162, 182, 183, 219, 235, 257, 268, 271, 282, 331, 367, 370, 390, 416, 434, 455, 507, 512, 546, 588, 630, 654, 664, 688, 807, 817, 831], "ζ = 1/2": [76, 79, 88, 95, 121, 134, 151, 152, 156, 159, 178, 182, 220, 231, 246, 254, 264, 279, 351, 369, 370, 392, 414, 442, 488, 494, 503, 538, 611, 633, 643, 644, 668, 800, 827, 836]}, "(0, ζ, 0)": {"ζ = 0": [0, 0, 0, 104, 107, 125, 135, 139, 146, 153, 182, 182, 195, 220, 263, 287, 288, 297, 306, 325, 362, 420, 422, 437, 484, 512, 514, 541, 562, 661, 671, 676, 708, 725, 822, 834], "ζ = 1/4*": [37, 43, 68, 101, 115, 117, 137, 144, 147, 161, 183, 187, 208, 234, 268, 279, 295, 298, 321, 331, 358, 396, 427, 448, 478, 508, 520, 538, 544, 660, 673, 684, 707, 717, 824, 833], "ζ = 1/2": [62, 68, 92, 98, 107, 124, 133, 149, 161, 162, 175, 185, 218, 249, 269, 272, 301, 322, 334, 338, 355, 362, 445, 453, 472, 503, 505, 534, 539, 659, 674, 698, 704, 706, 828, 831]}, "(0, 0, ζ)": {"ζ = 0": [0, 0, 0, 104, 107, 125, 134, 146, 146, 156, 182, 182, 198, 220, 264, 266, 287, 288, 319, 354, 362, 390, 422, 437, 476, 512, 514, 555, 611, 624, 671, 676, 708, 757, 802, 822], "ζ = 1/4*": [41, 47, 86, 107, 108, 121, 131, 138, 160, 164, 189, 192, 208, 233, 253, 267, 284, 306, 313, 355, 364, 376, 406, 426, 481, 512, 518, 537, 611, 622, 672, 675, 719, 753, 805, 818], "ζ = 1/2": [70, 70, 90, 90, 125, 125, 149, 149, 167, 167, 194, 194, 229, 229, 265, 265, 284, 284, 350, 350, 362, 362, 402, 402, 494, 494, 526, 526, 616, 616, 674, 674, 739, 739, 810, 810]}}, "density_of_states": {"bin_width_cm-1": 50, "percent_of_modes": [1, 7, 14, 11, 5, 9, 6, 7, 5, 5, 7, 2, 5, 5, 3, 2, 6]}, "mean_frequency_cm-1": 365, "mean_frequency_by_element_cm-1": {"Tm": 136, "Ta": 188, "O": 467}, "debye_temperature_of_the_mean_frequency_K": 700, "widest_gap_cm-1": 0, "zero_point_energy_meV_per_atom": 67.9, "vibrational_free_energy_meV_per_atom": {"50 K": 68, "100 K": 66, "200 K": 56, "298 K": 39, "600 K": -49, "1000 K": -220}, "vibrational_entropy_J_per_K_mol_atoms": {"50 K": 1.4, "100 K": 5.3, "200 K": 13.3, "298 K": 20.0, "600 K": 34.9, "1000 K": 47.0}, "isochoric_heat_capacity_J_per_K_mol_atoms": {"50 K": 3.3, "100 K": 8.2, "200 K": 15.0, "298 K": 18.8, "600 K": 23.0, "1000 K": 24.2}, "isochoric_specific_heat_at_298_K_J_per_g_K": 0.273, "mean_on_site_force_constant_N_per_m": {"Tm": 224, "Ta": 596, "O": 241}, "rms_displacement_along_one_axis_at_298_K_Å": {"Tm": 0.062, "Ta": 0.055, "O": 0.075}, "rms_displacement_along_one_axis_at_0_K_Å": {"Tm": 0.029, "Ta": 0.026, "O": 0.053}, "rms_displacement_by_axis_at_298_K_Å": {"Tm": {"a": 0.06, "b": 0.064, "c": 0.061}, "Ta": {"a": 0.055, "b": 0.058, "c": 0.052}, "O": {"a": 0.074, "b": 0.076, "c": 0.077}}}, "structure": {"cell": {"a": 5.058, "b": 5.388, "c": 5.244, "beta": 96.21}, "sites": [["Tm", "2e", 0, 0.2339, 0.25], ["Ta", "2f", 0.5, 0.6988, 0.25], ["O", "4g", 0.2485, 0.0793, 0.5942], ["O", "4g", 0.2647, 0.437, 0.9923]], "relaxed_in": "r²SCAN", "starting_structure": "a calculated one from the Materials Project"}, "ground_state": {"method": "r²SCAN", "program": "our DFT code", "energy_above_hull_meV_per_atom": 0, "magnetic_order_without_4f_moments": "none"}, "notes_on_the_results": {"notes": ["The zone's boundary is listed only where a wave doubles the cell. The softest mode there has 52% of its kinetic energy on Tm and 41% on Ta. Tm moves furthest.", "The spectrum has no gap wider than 6 cm⁻¹."]}, "run_times": {"this_property": ["Our DFT code, r²SCAN single point, 21 runs (12 atoms, 96 k-points): 13 to 19 s each on 4 vCPUs (AMD EPYC), summing to 5.7 min.", "Our DFT code, r²SCAN single point, 64 runs (24 atoms, 48 k-points): 11 to 18 s each on 16 vCPUs, summing to 14 min.", "Our DFT code, r²SCAN DFPT permittivity and Born charges with their ground state (12 atoms, 72 k-points, 288-point k-mesh for the field's response in a reduced basis, 8×8×8 k-mesh for the sum of the electric susceptibility): 1.8 min on 16 vCPUs (AMD EPYC).", "phonopy, phonon spectrum and thermal properties from given force constants (12 atoms): 9 s on 4 vCPUs (Intel Xeon).", "phonopy, phonon density of states from given force constants (12 atoms): 4 s on 4 vCPUs (Intel Xeon).", "phonopy, phonon dispersion from given force constants (12 atoms): 1 s on 4 vCPUs (Intel Xeon).", "Together these used 4.6 vCPU-hours."]}}